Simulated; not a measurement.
{"formula": "ZrCuIn", "space_group": "Cmcm", "property": "relaxed structure and formation energy", "method": {"name": "r²SCAN", "program": "dft", "known_error": "On alloys and other crystals with few anions or none in our tests, it missed measured formation enthalpies by 0.05 eV per atom and volumes by 1.5% on average. Its competing phases and elements may have used any of our builds. Put on one zero, their energies agreed within 0.13 meV per atom in nine of ten, but about one magnetic run in fifty ended in another state."}, "notes": ["A learned potential took the relaxation's first steps, and DFT finished it. No distortion of lower symmetry was looked for, except any that an order of spins or orbitals brings, so the crystal may be unstable against one.", "The hull is built from a list of measured and predicted phases of these elements, in the same method. Most of those were relaxed by a learned potential and then loosely by DFT, which in a few left the potential's cell as it was.", "In our tests the cohesive energies of 22 transition metals missed by 0.4 eV per atom on average, and a compound carries its elements' errors in proportion.", "The states at the Fermi level are averaged over about 0.1 eV.", "The formation energy is relative to ω-Zr (lower in r²SCAN than its usual form), fcc Cu and tetragonal In."], "values": {"formation_energy_eV_per_atom": -0.308, "energy_above_hull_meV_per_atom": 29, "cohesive_energy_eV_per_atom": 4.3, "band_gap_eV": 0.0, "states_at_fermi_level_per_eV_per_atom": 0.46, "unenhanced_sommerfeld_coefficient_mJ_per_K2_per_mol_of_atoms": 1.08, "density_g_per_cm3": 8.18, "volume_Å3_per_atom": 18.23, "magnetic_order": "none", "dimensions_of_bonding": 3, "is_polar": false, "nearest_neighbours_Å": {"Zr–Cu": 2.73, "Cu–In": 2.77}, "neighbours": {"Zr": "4 Cu (2 at 2.73 and 2 at 2.75 Å), 7 In (4 at 3.13, 2 at 3.18 and 1 at 3.30 Å) and 2 Zr at 3.23 Å", "Cu": "4 Zr (2 at 2.73 and 2 at 2.75 Å), 4 In (2 at 2.77 and 2 at 2.79 Å) and 4 Cu at 3.13 Å [distorted cuboctahedron]", "In": "4 Cu (2 at 2.77 and 2 at 2.79 Å), 7 Zr (4 at 3.13, 2 at 3.18 and 1 at 3.30 Å) and 2 In at 3.13 Å"}, "lowest_mixture_of_other_formulas": [{"formula": "Cu2ZrIn", "space_group": "Fm-3m", "share_of_atoms": 0.444, "formation_energy_eV_per_atom": -0.281, "structure_is_from": "the Materials Project"}, {"formula": "Zr2In3", "space_group": "P4/m", "share_of_atoms": 0.278, "formation_energy_eV_per_atom": -0.42, "structure_is_from": "Alexandria"}, {"formula": "Zr2Cu2In", "space_group": "P4_2/mnm", "share_of_atoms": 0.278, "formation_energy_eV_per_atom": -0.344, "structure_is_from": "OQMD"}], "energy_above_that_mixture_meV_per_atom": 29}, "structure": {"cell": {"a": 4.426, "b": 11.167, "c": 4.427}, "sites": [["Zr", "4c", 0, 0.1054, 0.25], ["Cu", "4c", 0, 0.752, 0.25], ["In", "4c", 0, 0.4008, 0.25]], "relaxed_in": "r²SCAN", "before_relaxation": {"source": "a calculated one from the Alexandria database", "space_group": "Cmcm", "cell": {"a": 4.441, "b": 11.38, "c": 4.436}, "sites": [["Zr", "4c", 0, 0.1034, 0.25], ["Cu", "4c", 0, 0.751, 0.25], ["In", "4c", 0, 0.4006, 0.25]]}}, "notes_on_the_results": {"notes": ["Another structure of this formula, one built by analogy with a form of ZrAuIn, in space group F-43m, lies 23 meV per atom below the crystal. That structure has a formation energy of −0.331 eV per atom and 19.9 Å³ per atom, and is listed with 3 atoms in its primitive cell. On its own mesh of k-points, that structure's gap is 0.1 eV in r²SCAN (a full calculation, which looks between those k-points, may find it up to 1 eV narrower, or closed).", "The relaxed crystal is itself among the listed phases, one from Alexandria.", "No lower state came from starting with parallel or opposed spins. The first, coarse run had moments, which died in the relaxation."]}, "run_times": {"relaxation_and_ground_state": ["The learned potential PET-MAD, first guess at the structure, which DFT may not use (6 atoms): 14 s on 4 vCPUs (AMD EPYC).", "r²SCAN single point, 9 runs: from 5 s (6 atoms, 288 k-points, light settings) to 26 s (12 atoms, 144 k-points, spin-polarised, light settings) on 4 vCPUs, summing to 2.0 min.", "r²SCAN single point, 2 runs (12 atoms, 144 k-points, spin-polarised, light settings): 8 to 15 s each on 16 vCPUs (AMD EPYC).", "r²SCAN relaxation, 2 runs (6 atoms, 420 k-points, spin-polarised, 5 steps): 24 to 34 s each on 4 vCPUs (Intel Xeon 6975P-C).", "r²SCAN relaxation (6 atoms, 864 k-points, 5 steps): 8 s on 16 vCPUs (AMD EPYC).", "r²SCAN single point with band energies (6 atoms, 420 k-points, bands at 354 k-points): 10 s on 4 vCPUs (AMD EPYC 9R45).", "Together these used 22 vCPU-minutes."]}}